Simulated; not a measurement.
{"formula": "Mg3Zn2Ga4", "space_group": "C2/m", "property": "plasma frequency and Fermi velocity", "method": {"name": "r²SCAN", "program": "The DFT code and BoltzTraP2 26.3.1", "known_error": "In our tests on 28 metals, its plasma frequencies missed the measured ones by 13% in the median and were mostly too high, most of all in the magnets Fe and FeSn, at 1.7 and 2.6 times the measured."}, "notes": ["BoltzTraP2 interpolated the bands from 1009 irreducible k-points. The sums over the Fermi surface are at 300 K, without spin–orbit coupling. The plasma frequency is Drude's, unscreened. All electrons are taken to have one mean free path λ, which isn't calculated. Correlations that make electrons heavier are left out."], "values": {"plasma_frequency_eV": 6.18, "rms_fermi_velocity_1e5_m_per_s": 10.1, "resistivity_times_mean_free_path_1e-16_ohm_m2": 13.8, "lowest_plasma_frequency_eV": 5.59, "highest_plasma_frequency_eV": 7.06, "resistivity_times_mean_free_path_along_best_axis_1e-16_ohm_m2": 11.3, "resistivity_times_mean_free_path_along_worst_axis_1e-16_ohm_m2": 16.3}, "structure": {"cell": {"a": 9.775, "b": 4.198, "c": 8.541, "beta": 113.14}, "sites": [["Mg", "2a", 0, 0, 0], ["Mg", "4i", 0.3191, 0, 0.3742], ["Zn", "4i", 0.4068, 0, 0.7389], ["Ga", "4i", 0.0163, 0, 0.3577], ["Ga", "4i", 0.2518, 0, 0.9104]], "relaxed_in": "r²SCAN", "starting_structure": "a calculated one from the Alexandria database"}, "ground_state": {"method": "r²SCAN", "program": "dft", "energy_above_hull_meV_per_atom": 35, "magnetic_order": "none"}, "notes_on_the_results": {"notes": ["The plasma frequency is 7.06 eV at 5° from the normal to the bc plane, 5.78 along b and 5.59 at 5° from c, with a root mean square of 6.18. On their own k-mesh, these sums have 0.25 states per eV and atom at the Fermi level.", "The resistivity times λ is 11.3 × 10⁻¹⁶ Ω m² at 7° from the normal to the bc plane, 15.0 along b and 16.3 at 7° from c, with a harmonic mean of 13.8."]}, "run_times": {"this_property": ["r²SCAN single point with band energies, 5 runs (9 atoms, 288 k-points): from 7 s (bands at 134 k-points) to 19 s (bands at 1,009 k-points) on 16 vCPUs (AMD EPYC), summing to 65 s.", "BoltzTraP2, band interpolation and Boltzmann transport, 3 runs (9 atoms): from 9 s (6 bands, 404 irreducible k-points) to 16 s (6 bands, 1,009 irreducible k-points) on 4 vCPUs (Intel Xeon), summing to 36 s.", "Together these used 20 vCPU-minutes."]}}